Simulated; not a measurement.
{"formula": "Yb2Ti2O7", "space_group": "Fd-3m", "property": "the elastic constants, and the bulk, shear and Young's moduli", "method": {"name": "small strains, starting from the crystal as relaxed in r²SCAN+rVV10", "program": "our DFT code", "run_in": "r²SCAN+rVV10", "as_run": ["Our DFT code strained the relaxed crystal, in r²SCAN+rVV10."], "in_general": "The cell is strained slightly along each independent direction, its atoms are relaxed, and the elastic constants are read from the stresses, in the ground state's own method and magnetic order. The moduli are Hill's means for a dense polycrystal at 0 K. They say how a perfect crystal gives at first, and nothing of when it yields or breaks. Our DFT code, VASP or ABINIT gives the forces and stresses, and our own scripts fit the constants to them. Outside our DFT code they also relax the atoms, and they correct VASP's stress for its cutoff."}, "notes": ["Our DFT code strained the relaxed crystal, in r²SCAN+rVV10."], "structure": {"origin_choice": 2, "cell": {"a": 9.989}, "sites": [["Yb", "16c", 0, 0, 0], ["Ti", "16d", 0.5, 0.5, 0.5], ["O", "8a", 0.125, 0.125, 0.125], ["O", "48f", 0.4182, 0.125, 0.125]], "relaxed_in": "r²SCAN+rVV10", "starting_structure": "a measured one from the Crystallography Open Database"}, "values": {"bulk_modulus_in_GPa": 208, "shear_modulus_in_GPa": 113, "Young's_modulus_in_GPa": 286}, "notes_on_the_results": {"notes": ["Elastic constants in GPa (atoms relaxed under strains of about 1%): C₁₁ = 373, C₁₂ = 126, C₄₄ = 106.", "A polycrystal, by Hill's mean: bulk modulus 208 GPa, shear modulus 113 GPa, Young's modulus 286 GPa, Poisson's ratio 0.27."]}, "run_times": {"this_calculation": ["Our DFT code, r²SCAN+rVV10 relaxation in a fixed cell for the elastic constants, 3 runs (22 atoms, 6×6×6 k-mesh, spin-polarised): from 42 s (1 step) to 5.1 min (4 steps) on 16 vCPUs (Intel Xeon), summing to 9.7 min."]}}